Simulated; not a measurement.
{"formula": "SrPuF5", "space_group": "C2/c", "property": "altermagnetism and spin splitting", "method": {"name": "r²SCAN+U (U = 1 eV on Pu)", "program": "dft", "known_error": "Its classing of a given order agreed with a second analysis for all 137 antiferromagnets in our tests, so it is as sure as the calculated order and structure."}, "notes": ["These values belong to the calculated collinear order, which may well not be the real one, and another order would have others.", "In the calculated order, spins are opposed in all of the Pu–Pu pairs at 3.80 Å and in none at 4.39 Å. The real crystal's pattern can be another.", "The values leave out spin–orbit coupling.", "The remaining notes are on the crystal's structure and ground state.", "The moments on plutonium are the spins alone, without the orbital moment, which opposes the spin and is usually as large or larger. The real moments on plutonium, and their order, may be quite different, or they may vanish. With five 5f electrons plutonium's real moment is about 1 μB at most, and with six it is zero, so a larger spin here doesn't mean a larger real moment.", "With spin–orbit coupling a gap in r²SCAN+U is usually too narrow, so it needn't be nearer the real one than the gap without.", "r²SCAN+U can choose the wrong magnetic order, or give one to a crystal that really has none."], "caution": "The crystal's structure or ground state is in some doubt; see the notes after the results.", "structure": {"cell": {"a": 4.386, "b": 16.21, "c": 5.812, "beta": 93.01}, "sites": [["Sr", "4e", 0, 0.1819, 0.25], ["Pu", "4e", 0, 0.4246, 0.25], ["F", "4e", 0, 0.8712, 0.25], ["F", "8f", 0.0095, 0.307, 0.9954], ["F", "8f", 0.2411, 0.4553, 0.6128]], "relaxed_in": "r²SCAN+U (U = 1 eV on Pu)", "starting_structure": "a calculated one, made by putting other elements into a structure from the Materials Project or the Crystallography Open Database and relaxing it with the learned potential PET-OMat"}, "values": {"is_altermagnet": false, "largest_spin_moment_within_a_sphere_μB": 4.45}, "ground_state": {"method": "r²SCAN+U", "program": "dft", "energy_above_hull_meV_per_atom": 63, "magnetic_order": "antiferromagnetic", "kind_of_order_is_decided_in_this_method": false}, "notes_on_the_results": {"notes": ["It isn't an altermagnet, since an inversion takes one spin's atoms to the other's, which makes the two spins' bands the same at every k-point. None of the orders that were searched is one.", "The remaining notes are on the crystal's structure and ground state.", "The magnetic order is undecided, since the lowest states are too close to rank with confidence.", "The gap depends on the order: in r²SCAN+U and on the same k-points, another state, with a net moment of 5.0 μB per formula unit, has a gap that is 0.16 eV narrower."]}}